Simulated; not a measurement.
{"formula": "SrCoF6", "space_group": "C2/m", "property": "lattice thermal conductivity", "of": {"temperature_K": 300}, "method": {"name": "harmonic phonons by finite displacements in r²SCAN+U", "program": "Our DFT code for the forces and phonopy 4.13 for the interpolation, with our own scripts for the force constants and sums", "known_error": "In our tests of r²SCAN, 11 of 136 crystals with a measured structure had an imaginary mode, and in 7 crystals whose lowest mode was at 20i to 73i cm⁻¹, VASP's lay within 9 cm⁻¹ of it."}, "notes": ["Its magnetic state has less symmetry than its space group, as has any distortion that comes with it, which can split modes, and where it makes two kinds of one named point, the softer is listed.", "The remaining notes are on the crystal's structure and ground state.", "In our tests on five chlorides and bromides, the gap in r²SCAN with a U was up to 1.5 eV too narrow. We have tested no fluoride, whose gap may be several eV too narrow.", "r²SCAN+U can choose the wrong magnetic order, or give one to a crystal that really has none.", "With a U, an order of the d orbitals can distort a crystal far more than it really does."], "caution": "Some of these results are doubtful; see the notes after them.", "structure": {"cell": {"a": 6.077, "b": 7.145, "c": 4.614, "beta": 104.02}, "sites": [["Sr", "2a", 0, 0, 0], ["Co", "2d", 0, 0.5, 0.5], ["F", "4i", 0.2224, 0, 0.5705], ["F", "8j", 0.1037, 0.3272, 0.7767]], "relaxed_in": "r²SCAN+U (U = 2.3 eV on Co)", "starting_structure": "a calculated one, made by putting other elements into a structure from the Materials Project or the Crystallography Open Database and relaxing it with the learned potential PET-OMat"}, "values": {"conductivity_W_per_m_K": null}, "ground_state": {"method": "r²SCAN+U", "program": "our DFT code", "energy_above_hull_meV_per_atom": 0, "magnetic_order": "antiferromagnetic"}, "notes_on_the_results": {"notes": ["No conductivity was calculated, since the Boltzmann equation needs every phonon to be real.", "There are imaginary modes at 1 of the 8 wavevectors that were calculated. The lowest calculated mode is 42i cm⁻¹ at Γ. It has 100% of its kinetic energy on F. F moves furthest. So the crystal would distort at 0 K, unless zero-point motion prevents it. Heat can make such a structure stable, which harmonic phonons can't show.", "Its d or f orbitals are ordered, and how its modes split depends on which of their states the search found.", "The remaining notes are on the crystal's structure and ground state.", "The crystal's structure is within 0.1 Å of space group R-3m.", "The crystal's relaxation began in space group R-3m with 8 atoms in the primitive cell, and didn't keep that symmetry."]}, "run_times": {"this_property": ["Our DFT code, r²SCAN+U single point, 124 runs (spin-polarised): from 15 s (16 atoms, 144 k-points) to 58 s (32 atoms, 72 k-points) on 16 vCPUs (AMD EPYC), summing to 76 min.", "Our DFT code, PBEsol+U single point, 4 runs (16 atoms, spin-polarised): from 9 s (32 k-points, light settings) to 15 s (48 k-points) on 4 vCPUs (AMD EPYC), summing to 47 s.", "Our DFT code, PBEsol+U single point (16 atoms, 210 k-points, spin-polarised): 14 s on 16 vCPUs (AMD EPYC).", "Our DFT code, PBEsol+U search for the lowest filling of the orbitals, 2 runs (16 atoms, 12 k-points, spin-polarised, light settings): 10 to 59 s each on 4 vCPUs (AMD EPYC).", "Our DFT code, PBEsol+U relaxation (16 atoms, 48 k-points, spin-polarised, 12 steps): 25 s on 16 vCPUs (AMD EPYC).", "Our DFT code, PBEsol+U single point with band energies, 3 runs (16 atoms, 210 k-points, spin-polarised): from 13 s (bands at 15 k-points) to 19 s (bands at 178 k-points) on 16 vCPUs (AMD EPYC), summing to 49 s.", "Our DFT code, PBEsol+U DFPT permittivity and Born charges with their ground state (16 atoms, 140 k-points, further k-points of its own for the field's response, spin-polarised): 3.0 min on 16 vCPUs (AMD EPYC).", "phonopy, phonon spectrum and thermal properties from given force constants (8 atoms): 3 s on 4 vCPUs (Intel Xeon).", "phonopy, phonon density of states from given force constants (8 atoms): 2 s on 4 vCPUs (Intel Xeon).", "Together these used 22 vCPU-hours."]}}